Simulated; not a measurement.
{"formula": "Ni2Cu3In", "space_group": "P6/mmm", "property": "electric field gradients and quadrupole couplings", "method": {"name": "r²SCAN", "program": "our DFT code", "known_error": "In our tests on 74 crystals, 83 quadrupole couplings of various elements lay typically 10% from the measured ones, and within 25% four times in five, though small ones can be far off."}, "notes": ["The gradients are for atoms at rest. Vzz is the tensor's principal value of largest size. A coupling is the size of eQVzz/h, for the isotope's tabulated quadrupole moment Q (Stone, IAEA, INDC(NDS)-0833, 2021).", "Spin–orbit coupling is left out, which can move the gradients at and beside In. In our tests it moved some heavy elements' by next to nothing, and Bi's in Bi₂Se₃ by over half.", "The gradient at Ni is less sure than the known error says. In our repeats of gradients over 0.3 × 10²¹ V/m² that passed our other checks, our DFT code's and VASP's sizes differed by over a quarter at 17 of 48 sites of Ni and 12 of 44 of Ir, against 4% of all others."], "caution": "Some of these results are doubtful; see the notes after them.", "structure": {"cell": {"a": 4.722, "c": 4.1}, "sites": [["Ni", "2c", "1/3", "2/3", 0], ["Cu", "3g", 0.5, 0, 0.5], ["In", "1a", 0, 0, 0]], "relaxed_in": "r²SCAN", "starting_structure": "a calculated one from the Alexandria database"}, "values": {"sites": {"Ni": {"Vzz_1e21_V_per_m2": -0.16, "asymmetry": 0.0, "isotope": "61Ni", "quadrupole_coupling_size_MHz": 0.632, "highest_NQR_line_MHz": 0.316}, "Cu": {"Vzz_1e21_V_per_m2": 5.08, "asymmetry": 0.86, "Vzz_axis": "at right angles to c", "isotope": "63Cu", "quadrupole_coupling_size_MHz": 27.0, "highest_NQR_line_MHz": 15.1}, "In": {"Vzz_1e21_V_per_m2": 21.8, "asymmetry": 0.0, "isotope": "115In", "quadrupole_coupling_size_MHz": 406, "highest_NQR_line_MHz": 67.7}}}, "ground_state": {"method": "r²SCAN", "program": "our DFT code", "energy_above_hull_meV_per_atom": 93, "magnetic_order": "none"}, "notes_on_the_results": {"notes": ["By Löwdin's projections, Cu's d orbitals hold 9.77 electrons, and dxy + dx²−y² − (dxz + dyz)/2 − dz² is −0.04, with z along the axis of Vzz. These counts move charge from anions to cations, so they compare only between sites with like neighbours, and to about 0.03 electron. A positive imbalance makes Vzz more positive, but uneven p orbitals, which aren't counted, often outweigh it.", "At Ni and In, a coarser mesh of k-points may change the gradient by up to a quarter, or by 0.04 × 10²¹ V/m² where it is small.", "Where the asymmetry is near 1, Vzz's sign and axis say little."]}, "run_times": {"this_property": ["Our DFT code, r²SCAN single point with electric field gradients, 2 runs (6 atoms): 24 s (3,136 k-points) and 37 s (5,780 k-points) on 4 vCPUs (AMD EPYC).", "Our DFT code, r²SCAN single point (6 atoms, 1,452 k-points): 19 s on 4 vCPUs (AMD EPYC).", "Together these used 5.3 vCPU-minutes."]}}